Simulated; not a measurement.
{"formula": "Si19Te8", "space_group": "R3c", "property": "band gap", "method": {"name": "HSE06, without phonons or spin–orbit coupling, but for the values that name the coupling", "program": "dft", "known_error": "In our tests on 150 semiconductors to which it gave 1 to 4 eV, HSE06 missed the measured gap by 0.3 eV on average, and was up to about 1 eV too narrow in ionic ones."}, "notes": ["HSE06's band edges were sought on its k-mesh, at points where the ground state's bands lie at or near their edges, and where its own levels pointed to a narrower gap. So a place that symmetry doesn't fix is usually taken from those bands, and is only rough.", "The change that spin–orbit coupling makes to the gap is from HSE06 made self-consistent with it.", "In our tests on 16 gaps under 4 eV, HSE06 with the coupling was 0.2 eV narrower than measured on average, and it can be 1 eV narrower in an ionic crystal.", "Coordinates of k are in the reciprocal axes of the conventional cell."], "values": {"band_gap_eV": 1.41, "gap_type": "indirect, but nearly direct", "valence_top_at": "near k = (0.17, 0, 0.17)", "conduction_bottom_at": "Γ", "least_direct_gap_eV": 1.44, "least_direct_gap_at": "Γ", "band_gap_with_spin_orbit_eV": 1.31, "gap_type_with_spin_orbit": "direct, or nearly so", "least_direct_gap_with_spin_orbit_eV": 1.31}, "structure": {"cell": {"a": 14.855, "c": 18.418}, "sites": [["Si", "6a", 0, 0, 0], ["Si", "18b", 0.0089, 0.2475, 0.3937], ["Si", "18b", 0.0583, 0.4876, 0.7486], ["Si", "18b", 0.0887, 0.1819, 0.4748], ["Si", "18b", 0.1063, 0.5477, 0.366], ["Si", "18b", 0.1531, 0.4189, 0.3789], ["Si", "18b", 0.1765, 0.4875, 0.947], ["Te", "6a", 0, 0, 0.1409], ["Te", "6a", 0, 0, 0.3292], ["Te", "18b", 0.0868, 0.4113, 0.5638], ["Te", "18b", 0.2028, 0.4182, 0.7474]], "relaxed_in": "r²SCAN", "starting_structure": "a calculated one from the Alexandria database"}, "ground_state": {"method": "r²SCAN", "program": "dft", "energy_above_hull_meV_per_atom": 109, "band_gap_eV": 1.12, "band_gap_with_spin_orbit_eV": 1.03, "magnetic_order": "none"}, "notes_on_the_results": {"notes": ["At their nearest, the two edges' k-points lie 0.10 Å⁻¹ apart."]}, "run_times": {"this_property": ["HSE06 single point with band energies, 2 runs (54 atoms, 4 k-points): 30 s (bands at 1 k-point) and 89 s (bands at 4 k-points) on 32 vCPUs.", "HSE06+SOC single point with band energies (54 atoms, 4 k-points, bands at 1 k-point): 6.8 min on 32 vCPUs (AMD EPYC).", "Together these used 4.7 vCPU-hours."]}}